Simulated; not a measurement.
{"formula": "Sc4Ni3Cu2", "space_group": "C2/m", "property": "orbital make-up of the electronic states", "method": {"name": "r²SCAN, with Löwdin's projections of the states", "program": "our DFT code", "known_error": "In our tests on 61 crystals, our DFT code and VASP agreed within 0.05 eV on a centre and 1 point on a share nine times in ten, but another choice of orbitals often changes a share by 10 to 60% of itself, and typically moves a centre by 0.1 eV, or by 0.3 for an early metal's d and 0.7 for a metal's p."}, "notes": ["Our DFT code projects the states on free atoms' orbitals, made orthogonal by Löwdin's method, and our own script averages over energy, so counts and shares are approximate.", "A shell's centre is the mean energy of the middle 80% of its filled states, over all its element's atoms, and its marks are the means around their 10% and 90% points. Its count includes its share of the bonds, so a formally empty shell has one too.", "Energies are from the Fermi level, and states are counted down to −12 eV, or −17 for Sc 3d. A shell may have gaps between its marks, so its centre is a mean and needn't be a level. Weight in a distant band can pull a mark far out, and the centre too.", "Densities of states are of both spins, and are converged to about 5%, except beside narrow peaks and in dips. Those at the Fermi level are averaged over about 0.1 eV, so beside a steep edge they take in its tail.", "The rest of the states lies in shells that aren't named, such as most elements' outer s, or in no orbital, as between the atoms. Most metals' empty p shells aren't projected on, so their neighbours' counts and shares take in part of that weight.", "The d shell of Sc is wide enough to take in part of the neighbours' states, so its weight in the filled states and at the Fermi level can be too high."], "structure": {"cell": {"a": 8.636, "b": 4.318, "c": 7.705, "beta": 100.01}, "sites": [["Sc", "4i", 0.0743, 0, 0.3407], ["Sc", "4i", 0.3563, 0, 0.1053], ["Ni", "2a", 0, 0, 0], ["Ni", "4i", 0.365, 0, 0.4447], ["Cu", "4i", 0.249, 0, 0.7254]], "relaxed_in": "r²SCAN", "starting_structure": "a calculated one from the Alexandria database"}, "values": {"filled_shells": {"Sc 3d": {"electrons_per_atom": 2.0, "centre_eV": -2.02, "lower_mark_eV": -4.0, "upper_mark_eV": -0.3}, "Ni 3d": {"electrons_per_atom": 8.9, "centre_eV": -1.95, "lower_mark_eV": -3.1, "upper_mark_eV": -1.0}, "Cu 3d": {"electrons_per_atom": 9.7, "centre_eV": -3.28, "lower_mark_eV": -3.8, "upper_mark_eV": -2.1}}, "states_at_the_fermi_level_per_eV_per_atom": 0.7, "mean_states_per_eV_per_atom_in_ranges_from_the_fermi_level": {"−1.5 to 0 eV": 0.96, "−0.3 to 0 eV": 0.75, "0 to 0.3 eV": 0.61, "0 to 1.5 eV": 0.82}, "shares_at_the_fermi_level_percent": {"Sc 3d": 49, "Ni 3d": 20, "Cu 3d": 4, "the rest": 27}, "states_at_the_fermi_level_per_eV_per_atom_of_its_element": {"Sc 3d": 0.77, "Ni 3d": 0.42, "Cu 3d": 0.11}}, "ground_state": {"method": "r²SCAN", "program": "our DFT code", "energy_above_hull_meV_per_atom": 95, "magnetic_order": "none"}, "notes_on_the_results": {"notes": ["Within 1.5 eV of the Fermi level the density of states, per eV and atom and averaged over about 0.1 eV, is highest (1.87) at the lower end of that range. Within 1.5 eV of the Fermi level it is lowest (0.56) at −0.90 eV."]}, "run_times": {"this_property": ["Our DFT code, r²SCAN single point with density of states (9 atoms, 405 k-points, 2,601-point k-mesh for the density of states): 94 s on 16 vCPUs (Intel Xeon)."]}}